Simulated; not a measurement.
{"step": "Ir(acac)(CO)2* → Ir(CH3C(O)CC(CH3)O)(CO)2* + H*", "covered_by": "NH*, 6 in the cell, or 3.7 a nm²", "abbreviations": {"acac": "acetylacetonate, C5H7O2"}, "face": "Ir(111)", "about": "Part of a network of reactions for the thermal atomic layer deposition of Ir on itself. The slab was cut from the crystal at rev-vdW-DF2's lattice (a = 3.859 Å), and is 11.1 Å thick, with its lowest 67% of atoms held. In rev-vdW-DF2's tests of this slab with Cl, CO and an adatom, a finer k-mesh than the energies' moved an energy of adsorption by up to 0.02 eV (1.0%), a wider cell (where the site was the same) by 0.05 eV (2.3%), and more held layers by 0.06 eV (2.9%), where the percentages are of those energies' mean size.", "method": "Plane-wave PAW DFT in our DFT code. rev-vdW-DF2 made the structures and vibrations, from starts that learned potentials proposed, and r²SCAN+rVV10, optB88-vdW and RPBE are single points on those structures. optB88-vdW is close kin to rev-vdW-DF2, so their agreement shows little. RPBE has no dispersion, so it binds large fragments too weakly, to the slab and to each other. A star marks what is adsorbed. Energies are electronic, with no zero-point energy unless they say so. PET-MAD ran with D3 dispersion. The slab is Ir150, with its lowest 100 atoms held, in a cell of 1.61 nm² by 30 Å, with a dipole correction. Its k-mesh is 2×2 shifted for structures and 3×3 shifted for energies, which are extrapolated from a Gaussian smearing of 0.2 eV. Each energy had a search for lower electronic states. rev-vdW-DF2's also tested for a magnet, and the other methods have spin only where it found one. In a bond or a structure the slab's atoms are marked (s) and the layer's (l), and z is from the slab's highest atom under the layer alone. Atoms count as bonded within 1.22 times the sum of their covalent radii plus 0.1 Å, and hollows of different stacking aren't told apart. Wavenumbers are with the slab held still, so by the reduced mass the stretch of a bond to one of its atoms is too low, by up to about half where that atom is much the lighter. The layer is held still too, so the stretch of a heavy atom's bond to one of its light atoms can be several times too low. The layer's copies are spectators, and whatever the equation names is added to them. Every structure has that same count, which stay whole on the slab but are arranged anew, and its energy is taken against the layer alone, as its own search arranged it, which needn't be the lowest way. What is added can squeeze the spectators into the rest of a small cell, which can cost more than on a wide face at this coverage. Only a metal atom that is added, bare or in a complex, may bond to spectators, and not if one of its ligands is their like. Any other bond to one counts as another species, and so as another step. Whether such a layer would form, or last at a process's temperature, isn't tested here. Each reactant and product is at its lowest found, in a cell of its own with the whole layer. But Ir(acac)(CO)2* was sought by landing the free molecule, so a lower form may lie behind a barrier. A path may pass through such a form, and the values still count from the given one.", "the_layer_alone_in_rev-vdW-DF2": {"copies_by_their_bonds": {"N to 3 Ir": 6}}, "search": "The learned potential PET-MAD began 18 scans and 40 guesses with the bonds half made, tried tops in 64 further arrangements of the spectators, and refined the lowest. Another search began from a low pose of Ir(acac)(CO)2* that DFT had relaxed, and DFT also tried pulling that apart. DFT tried only the lowest few paths, and a lower one may exist. Moves between sites, of the spectators too, are taken to be faster than the step.", "known_errors": ["Against 15 barriers of small molecules on Ru, Rh, Ir and NiAl, derived from measurements (three are those of functionals that match molecular beams, one of them RPBE), the mean absolute error was 0.41 eV (46% of the mean size) in rev-vdW-DF2, 0.50 (55%) in r²SCAN+rVV10, 0.35 (39%) in optB88-vdW and 0.16 (18%) in RPBE. On average rev-vdW-DF2 put the 7 from the gas 0.56 eV (77%) too low, the 5 splittings on the surface 0.29 eV (31%) too low and the 3 recombinations 0.28 eV (22%) too high. In rev-vdW-DF2, 29 differences between them of over 0.2 eV (0.87 on average) were 58% off, and 86% had the right sign. So rev-vdW-DF2 missed our pass mark (0.2 eV and 25%, with differences under 50% off and 85% right in sign). RPBE met it. Trends between faces are barely tested. No measured case had a halogen, a precursor or a large ligand, or was on Mo or a silicide.", "In all 26 whole reactions that were checked against tabulated enthalpies (of metal halides, carbonyls and RuO₄), all four methods put the way from the gaseous precursor to the film too far uphill, by a mean 1.6 to 1.9 eV a molecule (47% to 57% of the mean size). Their spread doesn't show this error, and how it's shared among the steps is unknown.", "That check is of clean faces. Among spectators only two values were checked, water's binding among O on Ru and CO's barrier to burning among O on Rh (with 0.44 of a layer, against the measured 0.5), and the mean absolute error was 0.18 eV (20% of the mean size) in rev-vdW-DF2, 0.33 (37%) in r²SCAN+rVV10, 0.18 (21%) in optB88-vdW and 0.27 (30%) in RPBE. These are too few for a pass.", "A lower arrangement may exist. A fragment that is no step's reactant has seldom had such a start.", "Of 161 random states and tops on covered faces, a search twice as long from another seed found one lower by over 0.1 eV for 29 (18%), by 1.12 eV at most, and only a higher one for 25. It found one for 1 of the 2 that had none.", "In 14 random cases with no spin in the narrower cells, VASP's r²SCAN+rVV10 gave the saddles' heights over their two ends within 0.008 eV of this program's on average (1.0% of their mean size), and 0.04 eV at worst."], "outcome": "The top is a saddle that was converged on DFT's forces, with a negative curvature along its mode. DFT relaxations from its two sides gave the structures before and after it. Those could stop at 0.05 eV/Å, so either may be a shelf and no true minimum.", "top_above_the_reactants_eV": {"covered": {"rev-vdW-DF2": 1.05, "r²SCAN+rVV10": 1.0, "optB88-vdW": 1.26, "RPBE": 1.56, "range": "0.56 eV, 46% of their mean size (0.26 eV without RPBE)"}, "clean": {"rev-vdW-DF2": 1.02, "r²SCAN+rVV10": 0.99, "optB88-vdW": 1.22, "RPBE": 1.53}}, "top_above_the_free_molecule_eV": {"covered": {"rev-vdW-DF2": -1.58, "r²SCAN+rVV10": -2.19, "optB88-vdW": -1.41, "RPBE": 1.15, "range": "3.34 eV, 211% of their mean size (0.78 eV without RPBE)", "signs": "differ, but only by RPBE's"}, "clean": {"rev-vdW-DF2": -1.97, "r²SCAN+rVV10": -2.58, "optB88-vdW": -1.78, "RPBE": 0.57}}, "rise_of_the_top_from_the_clean_face_eV": {"rev-vdW-DF2": 0.39, "r²SCAN+rVV10": 0.39, "optB88-vdW": 0.36, "RPBE": 0.58, "range": "0.22 eV, 51% of their mean size (0.03 eV without RPBE)", "signs": "agree"}, "entrance": "PET-MAD pressed the molecule through the layer onto the slab and lifted it off in several ways, and DFT relaxed only the highest point of the lowest one or two, with the height of its centre held and springs that keep its bonds from stretching far, which can raise it. A point whose layer then moved by over 0.8 Å is passed over, so the easiest way in may be lower. It lay 2.6 Å from the slab, and at -0.68 eV against the free molecule in rev-vdW-DF2. So no clear barrier over the gas was seen, but the potential may hide one further in.", "rates": {"about": "By transition-state theory, at kT/h over the highest in free energy of the top and the two sides, with no tunnelling, diffusion or count of equivalent paths. Where two fragments meet, a constant is per site, and is to be multiplied by both coverages. The adsorbate's atoms vibrate harmonically on a rigid slab, with imaginary modes and those under 50 cm⁻¹ raised to that, which understates the entropy of what is loosely bound. They leave out the layer's own vibrations and the entropy of its arrangements. The products apart have no energy here, so no rise to them is counted.", "°C": [200, 300, 400], "forward": {"rev-vdW-DF2_zero_point_change_to_the_top_eV": -0.19, "rev-vdW-DF2_prefactor_over_the_top_at_300_°C_per_s": "1.4e+12", "log10_rate_constant_per_s": {"rev-vdW-DF2": [2.9, 4.6, 5.8], "r²SCAN+rVV10": [3.4, 5.0, 6.1], "optB88-vdW": [0.7, 2.7, 4.2], "RPBE": [-2.6, 0.1, 1.9], "range": [6.0, 4.9, 4.2], "range_without_RPBE": [2.7, 2.3, 1.9]}}, "from_the_gas": {"about": "Of an ideal gas that is trapped at every collision, and then either leaves or takes this step, on 15 sites a nm². It assumes a free way to where the path begins, which may be a ready hole in the layer, so the real chance may be orders of magnitude lower.", "collisions_per_site_and_s_at_10_Pa": [4300.0, 3900.0, 3600.0], "log10_chance_per_collision_if_the_way_in_is_free": {"rev-vdW-DF2": [0.0, 0.0, 0.0], "r²SCAN+rVV10": [0.0, 0.0, 0.0], "optB88-vdW": [0.0, 0.0, 0.0], "RPBE": [-17.7, -15.7, -14.3], "range": [17.7, 15.7, 14.3], "range_without_RPBE": [0.0, 0.0, 0.0]}}}, "in_rev-vdW-DF2": {"apart": {"Ir(acac)(CO)2*": "Ir to 3 Ir; C to 1 Ir (×2)"}, "along_the_path": {"before": {"eV_against_the_top_on_the_structures_mesh": -0.16, "parting_C8–H9_Å": 1.16, "bonded": "Ir to 3 Ir; C to 2 Ir; H to 1 Ir; C to 1 Ir (×2)"}, "top": {"eV_against_the_top_on_the_structures_mesh": 0.0, "parting_C8–H9_Å": 1.47, "bonded": "Ir to 3 Ir; C to 2 Ir; H to 1 Ir; C to 1 Ir (×2)"}, "after": {"eV_against_the_top_on_the_structures_mesh": -0.54, "parting_C8–H9_Å": 2.77, "bonded": "Ir to 3 Ir; C to 2 Ir; H to 2 Ir; C to 1 Ir (×2)"}}, "at_the_top": {"bonds_to_the_slab_Å": {"Ir1–Ir(s)": [2.57, 2.7, 2.73], "C8–Ir(s)": [2.15, 2.18], "H9–Ir(s)": [1.66], "C10–Ir(s)": [2.2], "C16–Ir(s)": [1.97]}, "own_bonds_Å": {"C2–C6": 1.5, "C6–O7": 1.25, "C6–C8": 1.5, "C8–C10": 1.54, "C10–C11": 1.52, "Ir1–O15": 2.04, "C10–O15": 1.35, "Ir1–C16": 2.06, "C16–O17": 1.19, "Ir1–C18": 1.85, "C18–O19": 1.16}, "bader_charge_e": -0.43, "bader_charges_e": {"Ir1": 0.74, "C2": -0.01, "C6": 0.88, "O7": -1.06, "C8": -0.23, "C10": 0.53, "C11": 0.02, "O15": -0.99, "C16": 0.79, "O17": -1.11, "C18": 0.95, "O19": -1.13}, "work_function_eV": {"the_layer_alone": 4.24, "with_it": 4.44}, "wavenumbers_cm-1": "698i 62 73 77 84 92 106 109 133 141 150 179 209 232 240 247 259 275 346 384 434 451 463 482 489 513 532 549 579 613 657 665 801 864 929 955 989 1004 1103 1143 1188 1327 1334 1391 1400 1404 1413 1534 1769 1955 1976 2900 2910 2964 2968 3018 3051", "to_the_nearest_spectators_Å": ["O17–H(l) 2.36", "H12–H(l) 2.62", "O19–H(l) 2.96"], "structure_Å": "Ir1 0.00 0.00 2.14; C2 -0.80 -4.23 3.40; H3 -1.56 -4.09 4.17; H4 -1.18 -4.88 2.59; H5 0.08 -4.74 3.83; C6 -0.38 -2.90 2.84; O7 -0.77 -1.86 3.40; C8 0.60 -2.81 1.71; H9 1.04 -4.21 1.68; C10 1.91 -2.10 2.10; C11 2.91 -2.92 2.90; H12 3.86 -2.37 2.99; H13 2.51 -3.07 3.92; H14 3.12 -3.90 2.44; O15 1.74 -0.90 2.69; C16 -1.99 0.53 2.11; O17 -2.79 0.66 2.98; C18 0.40 1.51 3.13; O19 0.66 2.52 3.64; Ir(s) 1.02 0.66 -0.12; Ir(s) -0.32 -1.76 0.08; Ir(s) -1.72 0.61 0.16; Ir(s) 0.99 -4.13 0.02; Ir(s) 2.40 -1.77 -0.03; H(l) -4.40 -0.88 2.20; H(l) 5.04 -0.16 2.23; H(l) 2.43 4.45 2.26"}}, "run_times": ["a search for a fragment's layers with the learned potential PET-MAD (200 atoms): 5,851 s on 16 vCPUs (AMD EPYC).", "anneals by molecular dynamics, and relaxations with a learned potential, and not DFT (162 atoms): 202 s on one shared H100.", "relaxations with a learned potential, and not DFT (162 atoms): 1 s on one shared H100.", "rev-vdW-DF2 relaxation of a slab in our DFT code, 5 runs (162 atoms): 219 to 371 s each on 16 vCPUs (AMD EPYC, Intel Xeon).", "a run of our DFT code that needed more memory, 3 runs (162 to 181 atoms): 251 to 478 s each on 16 vCPUs (AMD EPYC, Intel Xeon).", "rev-vdW-DF2 single point on a slab in our DFT code, with a search for lower electronic states, 3 runs (162 to 181 atoms): 749 to 2,852 s each on 32 vCPUs (AMD EPYC, Intel Xeon).", "a search for a fragment's poses with the learned potential PET-MAD (169 atoms): 3,458 s on 16 vCPUs (AMD EPYC).", "a search for a step's saddles with the learned potential PET-MAD, 3 runs (169 to 181 atoms): 1,026 to 2,787 s each on 16 vCPUs (AMD EPYC, Intel Xeon).", "a search for a fragment's poses among spectators with the learned potential PET-MAD (181 atoms): 2,163 s on 16 vCPUs (AMD EPYC).", "rev-vdW-DF2 search for a saddle and its ends in our DFT code, with the learned potential PET-MAD choosing the steps, 3 runs (181 atoms): 1,465 to 6,756 s each on 16 vCPUs (AMD EPYC, Intel Xeon).", "r²SCAN+rVV10 single point on a slab in our DFT code, with a search for lower electronic states, 2 runs (162 to 181 atoms): 605 to 1,422 s each on 16 vCPUs (AMD EPYC, Intel Xeon).", "optB88-vdW single point on a slab in our DFT code, with a search for lower electronic states, 2 runs (162 to 181 atoms): 221 to 260 s each on 16 vCPUs (AMD EPYC).", "RPBE single point on a slab in our DFT code, with a search for lower electronic states, 2 runs (162 to 181 atoms): 182 to 280 s each on 16 vCPUs (AMD EPYC).", "rev-vdW-DF2 single point on a slab in our DFT code, with a search for lower electronic states (162 atoms): 107 s on 16 vCPUs (AMD EPYC).", "rev-vdW-DF2 force constants of an adsorbate by finite differences in our DFT code, 4 runs (181 atoms): 2,032 to 3,532 s each on 16 vCPUs (AMD EPYC, Intel Xeon)."]}